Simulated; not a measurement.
{"formula": "BiS2", "space_group": "P2_1", "property": "piezoelectric response", "method": {"name": "r²SCAN+rVV10, from the Berry phases and stresses of strained cells, the Born charges and the vibrations at Γ, at 0 K, with the response to a field in r²SCAN", "program": "dft", "known_error": "In our tests of r²SCAN on three crystals like wurtzite, d₃₃ was 2 to 20% from the measured one, and a soft crystal's coefficients, or those whose electrons' and atoms' parts largely cancel, can be much further off."}, "notes": ["The coefficients are the independent ones of one domain, in Voigt's notation, with x along a and y in the plane of a and b. e is for a held strain, and d for a free crystal. Both change sign in the inverted crystal.", "The values leave out spin–orbit coupling.", "The remaining notes are on the crystal's structure and ground state.", "Without spin–orbit coupling, the gap in r²SCAN+rVV10 of a compound of Pb, Bi or Po can be far wider than the real one, as it is in PbTe and Bi₂Te₃.", "With spin–orbit coupling a gap in r²SCAN+rVV10 is usually too narrow, so it needn't be nearer the real one than the gap without."], "caution": "Some of these results are doubtful; see the notes after them.", "structure": {"cell": {"a": 4.028, "b": 10.156, "c": 7.313, "beta": 106.03}, "sites": [["Bi", "2a", 0.0583, 0, 0.1192], ["Bi", "2a", 0.2796, 0.7647, 0.5584], ["S", "2a", 0.0838, 0.2538, 0.1693], ["S", "2a", 0.2958, 0.509, 0.591], ["S", "2a", 0.37, 0.2277, 0.7403], ["S", "2a", 0.4186, 0.0368, 0.8396]], "relaxed_in": "r²SCAN+rVV10", "starting_structure": "a guess, made by putting other elements into another crystal's structure, and relaxing or resizing it with learned potentials"}, "values": {"largest_longitudinal_e_C_per_m2": 0.39, "largest_longitudinal_d_pC_per_N": 5.7, "largest_shear_d_pC_per_N": 7.0, "size_of_hydrostatic_d_pC_per_N": 5.0, "largest_longitudinal_g_mV_m_per_N": 28.7, "largest_thickness_coupling_k2_percent": 1.0, "largest_shear_thickness_coupling_k2_percent": 0.5, "largest_clamped_film_e31f_C_per_m2": 0.15, "largest_harvesting_figure_GPa": 0.1, "e_C_per_m2": {"e14": 0.0, "e16": 0.01, "e21": -0.14, "e22": -0.39, "e23": 0.06, "e25": 0.0, "e34": 0.02, "e36": 0.0}, "d_pC_per_N": {"d14": -0.2, "d16": 1.1, "d21": -2.4, "d22": -5.7, "d23": 3.1, "d25": 0.1, "d34": 1.0, "d36": -0.1}, "elastic_constants_GPa": {"C11": 84.5, "C12": 9.3, "C13": 37.9, "C22": 71.8, "C23": 15.0, "C33": 77.0, "C44": 24.0, "C55": 27.8, "C66": 10.5, "C15": -0.1, "C25": 0.0, "C35": 0.1, "C46": -0.1}}, "ground_state": {"method": "r²SCAN+rVV10", "program": "dft", "energy_above_hull_meV_per_atom": 22, "magnetic_order": "none"}, "notes_on_the_results": {"notes": ["The longitudinal e is largest in size along b, at −0.39 C/m². Of that, −0.01 comes from the electrons with the atoms held, and −0.38 from the atoms' shifts, to which the vibration at 187 cm⁻¹ (80% S and 20% Bi, by kinetic energy) gives −0.24.", "A plate's most nearly longitudinal thickness vibration has a coupling k² of up to 1.0%, with the plate's normal along b. Along it, the static permittivity with the cell held is 22.1, and the stiffness against stretching is 72 GPa. A shear thickness vibration's k² is up to 0.5%, with the normal along (x, y, z) = (0.00, 0.82, 0.57). Its motion is along (x, y, z) = (0.00, −0.55, 0.84), with an e of 0.17 C/m² in size and a stiffness at zero field of 29.0 GPa. The static permittivity along that normal is 25.3.", "In a film that its substrate holds in the plane, the transverse coefficient e₃₁,f, which is the charge on its faces for a stretch in the plane, is up to 0.15 C/m² in size, with the film's normal along (x, y, z) = (0.00, 0.80, 0.59). With that normal, e₃₁,f is −0.15 C/m² for a stretch along (x, y, z) = (1.00, 0.02, −0.02), against −0.06 for one across that. Of the −0.15, −0.07 comes from the electrons with the atoms held, and −0.08 from the atoms' shifts, to which the vibration at 259 cm⁻¹ (95% S, by kinetic energy) gives −0.11. The harvesting figure e₃₁,f²/ε is up to 0.10 GPa, with the normal along b, where e₃₁,f is 0.14 C/m² in size and the film's relative permittivity is 22.4.", "In size, the largest longitudinal d is 5.7 pC/N, along b. The largest voltage coefficient g of a plate with electrodes on its faces, which is d over the free crystal's permittivity, both along its normal, is 28.7 mV m/N, along b. The largest shear coefficient of any cut is 7.0 pC/N in size, with the field along (x, y, z) = (0.00, 0.83, 0.56), and the shear in a plane that contains the field. The hydrostatic coefficient, which is the polarisation that an equal pressure on all sides gives, is 5.0 pC/N in size. For a field along the polar axis, in whichever sense gives the larger result, the least of the three principal strain coefficients is −3.1 pC/N.", "A run warned that its k-mesh is coarse for the Berry phase, since the states at two neighbouring points overlap by only 0.75. So e and the figures that follow from it may be off, by an amount that we haven't tested.", "The remaining notes are on the crystal's structure and ground state.", "The crystal's structure is within 0.1 Å of space group Cmc2_1.", "Another structure of this formula, one from the Materials Project in space group C2/m, lies 11 meV per atom below the crystal."]}, "run_times": {"this_property": ["r²SCAN+rVV10 finite-difference Γ-point phonons with their ground state (12 atoms, 105 k-points): 4.2 min on 16 vCPUs (Intel Xeon).", "r²SCAN DFPT permittivity and Born charges with their ground state (12 atoms, 105 k-points, 400-point k-mesh for the density and further k-points of its own for the field's response): 3.3 min on 16 vCPUs (Intel Xeon).", "r²SCAN+rVV10 single point with Berry-phase polarisation, 9 runs (12 atoms, 160 k-points): 7 to 29 s each on 16 vCPUs, summing to 2.5 min.", "Together these used 2.7 vCPU-hours."]}}